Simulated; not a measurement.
{"formula": "CuCoAlO4", "space_group": "P4_122", "property": "relaxed structure and formation energy", "method": {"name": "r²SCAN+U (U = 2.3 eV on Co)", "program": "dft", "known_error": "On oxides and halides with a U in our tests, it missed measured formation enthalpies by 0.03 eV per atom and volumes by 1% on average. Its competing phases and elements may have used any of our builds. Put on one zero, their energies agreed within 0.13 meV per atom in nine of ten, but about one magnetic run in fifty ended in another state."}, "notes": ["A learned potential took the relaxation's first steps, and DFT finished it. No distortion of lower symmetry was looked for, except any that an order of spins or orbitals brings, so the crystal may be unstable against one.", "The hull is built from a list of measured and predicted phases of these elements, in the same method. Most of those were relaxed by a learned potential and then loosely by DFT, which in a few left the potential's cell as it was.", "The energies of the metals with a U, and of O₂, F₂ and Cl₂, each have a shift that is fitted to measured formation enthalpies.", "A label such as O1 counts that element's sites, in the structure's order.", "The formation energy is relative to fcc Cu, Co's fitted energy, fcc Al and O₂'s fitted energy.", "Our list of phases has no other structure of this formula, so none was compared.", "r²SCAN binds monovalent Cu in oxides too weakly against divalent Cu and the metal, by about 0.1 eV for each Cu atom in our test against measurement. So it makes Cu₂O unstable against CuO and Cu, though the real one is stable.", "Its gap is called direct or indirect in the zone of the magnetic cell, which is twice as large as the crystal's primitive cell and folds its bands.", "r²SCAN+U can choose the wrong magnetic order, or give one to a crystal that really has none."], "caution": "Some of these results are doubtful; see the notes after them.", "structure": {"cell": {"a": 5.793, "c": 8.165}, "sites": [["Cu", "4a", 0, 0.2549, 0], ["Co", "4c", 0.2485, 0.2485, 0.375], ["Al", "4b", 0.5, 0.2547, 0], ["O", "8d", 0.0305, 0.2602, 0.7571], ["O", "8d", 0.2606, 0.4799, 0.983]], "relaxed_in": "r²SCAN+U (U = 2.3 eV on Co)", "before_relaxation": {"source": "a calculated one from the Open Quantum Materials Database", "space_group": "P4_122", "cell": {"a": 5.806, "c": 8.128}, "sites": [["Cu", "4a", 0, 0.2526, 0], ["Co", "4c", 0.2498, 0.2498, 0.375], ["Al", "4b", 0.5, 0.254, 0], ["O", "8d", 0.0293, 0.2624, 0.7545], ["O", "8d", 0.262, 0.482, 0.984]]}}, "values": {"formation_energy_eV_per_atom": -1.877, "energy_above_hull_meV_per_atom": 18, "band_gap_eV": 0.77, "gap_is_direct": true, "least_direct_gap_eV": 0.77, "density_g_per_cm3": 5.17, "volume_Å3_per_atom": 9.79, "magnetic_order": "antiferromagnetic", "kind_of_order_is_decided_in_this_method": false, "net_moment_μB_per_formula_unit": 0.0, "dimensions_of_bonding": 3, "is_polar": false, "nearest_neighbours_Å": {"Al–O": 1.9, "Co–O": 1.94, "Cu–O": 1.99}, "neighbours": {"Cu": "6 O (4 at 1.99 and 2 at 2.00 Å) [CuO₆ octahedron, angles 82 to 99°]", "Co": "4 O (2 at 1.94 and 2 at 1.96 Å) [CoO₄ tetrahedron]", "Al": "6 O (2 at 1.90 and 4 at 1.91 Å) [AlO₆ octahedron, angles 83 to 96°]", "O1": "1 Al at 1.90 Å, 1 Co at 1.94 Å and 2 Cu at 1.99 Å", "O2": "2 Al at 1.91 Å, 1 Co at 1.96 Å and 1 Cu at 2.00 Å"}, "shortest_distances_of_other_pairs_Å": {"Al–Al": 2.86, "Cu–Al": 2.89, "Cu–Cu": 2.92, "Cu–Co": 3.38, "Co–Al": 3.38, "Co–Co": 3.53}, "lowest_mixture_of_other_formulas": [{"formula": "Al2O3", "space_group": "R-3c", "share_of_atoms": 0.357, "formation_energy_eV_per_atom": -3.397, "structure_is_from": "the Materials Project"}, {"formula": "Co3O4", "space_group": "Fd-3m", "share_of_atoms": 0.333, "formation_energy_eV_per_atom": -1.309, "structure_is_from": "the Materials Project"}, {"formula": "Cu3O4", "space_group": "P2_1/c", "share_of_atoms": 0.167, "formation_energy_eV_per_atom": -0.753, "structure_is_by_analogy": true}, {"formula": "CuO", "space_group": "C2/c", "share_of_atoms": 0.143, "formation_energy_eV_per_atom": -0.845, "structure_is_from": "the Materials Project"}], "energy_above_that_mixture_meV_per_atom": 18}, "notes_on_the_results": {"notes": ["One compound that might be among its lowest competing phases, Cu₅Co₁₉O₃₂ (structure by analogy, space group R3m, with 56 atoms in its primitive cell), went uncalculated, so the energy above the hull may be too low.", "Through its 6 O, Cu shares edges with 2 Cu and 4 Al, and corners with 6 Co. Through its 4 O, Co shares corners with 6 Cu and 6 Al. Through its 6 O, Al shares edges with 4 Cu and 2 Al, and corners with 6 Co.", "The magnetic order is undecided, since the lowest states are too close to rank with confidence.", "The gap depends on the order: in r²SCAN+U and on the same k-points, another state, with a net moment of 1.0 μB per formula unit, has a gap that is 0.24 eV narrower.", "Occupations of the d shells' natural orbitals, out of 1 for each spin, with U = 2.3 eV on Co: Co, majority 1.00, 0.99 × 2, 0.98, 0.97 and minority 1.00, 0.98, 0.11 × 2, 0.10.", "The electrons with a U may settle in several states, and this is the lowest that a search found in this cell.", "The crystal has moments on Cu, which has no U, and in our tests on such compounds the gap in r²SCAN+U was typically a third of HSE06's."]}, "run_times": {"relaxation_and_ground_state": ["The learned potential PET-OMat, first guess at the structure, which DFT may not use (28 atoms): 11 s on 4 vCPUs (AMD EPYC).", "r²SCAN+U single point, 6 runs (28 atoms): from 30 s (36 k-points, spin-polarised) to 66 s (64 k-points, spin-polarised, light settings) on 4 vCPUs, summing to 4.5 min.", "r²SCAN+U single point, 37 runs (spin-polarised): from 15 s (56 atoms, 12 k-points, light settings) to 94 s (56 atoms, 96 k-points) on 16 vCPUs, summing to 17 min.", "r²SCAN+U search for the lowest filling of the orbitals, 2 runs (spin-polarised, light settings): 70 s (28 atoms, 8 k-points) and 73 s (56 atoms, 4 k-points) on 4 vCPUs.", "r²SCAN+U relaxation, 3 runs (spin-polarised, 5 steps): from 26 s (28 atoms, 64 k-points) to 55 s (56 atoms, 36 k-points) on 16 vCPUs (AMD EPYC), summing to 2.0 min.", "r²SCAN+U single point with band energies, 3 runs (56 atoms, 96 k-points, spin-polarised): from 73 s (bands at 7 k-points) to 2.7 min (bands at 78 k-points) on 16 vCPUs (AMD EPYC), summing to 6.0 min.", "Together these used 7.1 vCPU-hours."]}}